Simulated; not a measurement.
{"material": "amorphous Al₆₂La₂₆Si₁₂ oxynitride with 17% N", "family": "amorphous high-κ oxides", "design": {"base": "Al", "second": "Si", "second_percent": 12, "third": "La", "third_percent": 26, "fourth": null, "fourth_percent": 0, "nitrogen": 17}, "nominal_atomic_percent": {"Al": 25.43, "La": 10.67, "N": 10.03, "O": 48.95, "Si": 4.92}, "method": "One cell of this glass, which learned potentials quenched from the melt and DFT then relaxed. One cell's values scatter about the glass's. Springs kept the hot anions from pairing. So fast a quench leaves more disorder than a real glass has, and the composition may really crystallise or unmix. VASP then calculated the cells in r²SCAN+rVV10 at one k-point, without spin. A cell counts as relaxed if no force is over 0.15 eV/Å. A learned potential proposes how the ions follow a strain or a field, and directions in which it slides are pinned. That can leave one cell's modulus a fifth too high. The moduli are Voigt's averages, an upper bound. Neighbours are counted within 1.32 times the cation's usual distance to its three nearest anions, and their means are over the cations. The mean bond length averages each kind of bond's median. The formation energy is from the elements' crystals and molecules, whose runs had their own cutoff and k-meshes, with no correction. The electrons' responses are plain r²SCAN's. The spectrum is of independent electrons on a finer mesh, with the empty bands raised by HSE06's shift. Tauc's line is fitted where α is 30,000 to 200,000 per cm, and no gap is given where it ends well below the cells' lowest transitions. The index is at 633 nm, from ε∞ in a finite field, with that spectrum's dispersion.", "check_against_measurements": {"summary": "Against measurements on dense films and bulk glasses of oxides and oxynitrides, this method's mean error, and its root-mean-square error in a change, were: density 1% low and 5% (45 cases); Young's modulus 18% low and 21% (29 cases); index 1% high and 3% (34 cases); dielectric constant κ 3% low and 37% (76 cases); Tauc gap 13% low and 23% (31 cases, and 1 with no value). Over amorphous materials of all sorts, they were 1% high and 2% for 50 bond lengths, and 1% high and 13% for 53 coordination numbers. No formation energy or thermal conductivity was compared.", "properties": {"density": {"bar": "met", "least_change_taken_as_resolved": "12%"}, "Young's modulus": {"bar": "missed, with an error in a change of 21% (23% among films), against a bar of 11% and 64% for predicting no change", "least_change_taken_as_resolved": "26%"}, "refractive index": {"bar": "missed, with an error in a change of 4.1% among films, against a bar of 3.5% and 19% for predicting no change", "least_change_taken_as_resolved": "7%"}, "dielectric constant κ": {"bar": "missed, with an error in a change of 37% (45% among films), against a bar of 15% and 90% for predicting no change", "least_change_taken_as_resolved": "57%"}, "Tauc gap": {"bar": "missed, with an error in a change of 23%, against a bar of 9% and 39% for predicting no change", "least_change_taken_as_resolved": "26%"}, "mean bond length": {"bar": "missed, with an error in a change of 2.7% among films, against a bar of 2% and 22% for predicting no change", "least_change_taken_as_resolved": "4%"}, "mean coordination number": {"bar": "missed, with an error in a change of 13% (15% among films), against a bar of 10% and 69% for predicting no change", "least_change_taken_as_resolved": "17%"}}}, "atoms_in_the_cell": {"Al": 25, "La": 11, "N": 10, "O": 49, "Si": 5}, "density_g_per_cm3": 4.184, "youngs_modulus_gpa": 112.22, "mean_coordination": 5.049, "mean_bond_length_angstrom": 2.085, "formation_energy_ev_per_atom": -3.002, "static_dielectric_constant": 12.697, "refractive_index": 1.855, "tauc_gap_ev": 5.141, "bulk_modulus_gpa": 95.554, "shear_modulus_gpa": 43.02, "electronic_dielectric_constant": 3.364, "hse06_gap_between_levels_at_gamma_ev": 4.469, "failures": [], "structure_from_the_learned_potential": {"cubic_cell_side_angstrom": 10.922, "positions_angstrom": {"Al": [[6.042, 3.232, 5.66], [1.385, 8.581, 3.39], [8.868, 3.495, 5.056], [4.315, 0.875, 6.375], [6.234, 9.595, 6.439], [3.681, 1.555, 0.946], [2.437, 0.506, 3.794], [8.106, 3.234, 8.076], [9.03, 10.56, 7.522], [6.543, 2.994, 10.887], [2.12, 0.059, 7.168], [0.599, 6.56, 10.148], [10.414, 8.4, 1.035], [10.886, 9.949, 9.07], [5.734, 4.767, 8.436], [0.467, 8.398, 6.455], [9.084, 1.75, 10.122], [10.024, 4.575, 10.095], [3.763, 3.38, 3.5], [2.206, 6.328, 7.648], [3.437, 3.622, 6.768], [6.852, 4.333, 2.779], [3.682, 8.826, 6.58], [4.543, 8.999, 3.451], [7.448, 0.911, 5.967]], "La": [[6.719, 7.633, 1.094], [0.874, 4.981, 4.852], [10.134, 2.308, 2.182], [5.581, 0.303, 9.345], [6.564, 0.891, 2.625], [8.69, 6.942, 7.699], [5.499, 6.481, 5.509], [3.373, 4.865, 10.657], [1.136, 2.353, 9.267], [9.249, 9.611, 3.849], [2.749, 9.017, 10.652]], "N": [[5.123, 4.348, 6.74], [0.371, 6.8, 1.016], [10.128, 9.089, 7.574], [6.292, 7.906, 7.285], [7.737, 2.766, 6.265], [7.239, 10.783, 7.482], [4.423, 10.298, 7.405], [10.561, 2.947, 4.999], [3.434, 1.699, 2.794], [9.669, 3.181, 9.012]], "O": [[7.322, 7.479, 9.747], [3.494, 7.068, 6.677], [6.412, 4.398, 1.129], [9.95, 6.221, 9.425], [5.036, 6.28, 9.085], [3.495, 4.844, 2.473], [0.556, 4.424, 2.62], [2.104, 6.947, 3.408], [9.423, 0.515, 5.886], [8.063, 2.115, 0.675], [7.464, 4.884, 8.2], [5.458, 1.72, 0.648], [10.693, 1.662, 0.095], [8.223, 7.667, 4.994], [8.936, 5.255, 5.382], [0.354, 9.346, 2.222], [2.857, 9.656, 3.313], [8.713, 8.495, 1.532], [5.63, 1.526, 5.473], [0.92, 4.715, 10.19], [2.929, 3.71, 5.042], [2.926, 0.449, 5.462], [0.161, 8.845, 10.38], [3.592, 0.033, 0.072], [9.558, 4.663, 0.915], [9.84, 6.287, 3.186], [5.731, 9.55, 2.312], [1.571, 10.699, 8.882], [8.139, 3.347, 3.434], [1.981, 9.251, 6.686], [8.71, 0.594, 2.89], [7.214, 5.983, 3.345], [9.578, 0.267, 9.11], [0.704, 6.664, 6.748], [2.073, 7.016, 9.27], [5.157, 8.812, 9.877], [2.346, 4.581, 7.717], [3.482, 1.981, 7.487], [7.257, 2.154, 9.275], [0.644, 0.632, 4.136], [0.788, 1.19, 6.837], [5.265, 3.726, 9.745], [3.515, 7.02, 1.006], [4.849, 8.913, 5.189], [7.066, 10.401, 4.908], [5.555, 3.753, 3.942], [0.288, 8.533, 4.74], [2.774, 2.719, 0.018], [4.656, 7.193, 3.258]], "Si": [[10.595, 5.546, 1.846], [8.577, 6.329, 4.199], [3.377, 6.464, 2.516], [10.859, 1.373, 5.466], [5.903, 7.683, 8.935]]}}, "structure_relaxed_by_dft": {"cubic_cell_side_angstrom": 10.904, "positions_angstrom": {"Al": [[6.041, 3.23, 5.62], [1.387, 8.541, 3.364], [8.843, 3.495, 5.071], [4.312, 0.861, 6.286], [6.211, 9.576, 6.444], [3.675, 1.57, 0.951], [2.397, 0.483, 3.759], [8.099, 3.235, 8.072], [9.011, 10.547, 7.529], [6.539, 3.004, 10.882], [2.124, 0.067, 7.148], [0.584, 6.613, 10.142], [10.398, 8.394, 1.046], [10.885, 9.923, 9.051], [5.725, 4.752, 8.42], [0.474, 8.379, 6.44], [9.076, 1.756, 10.112], [10.019, 4.58, 10.088], [3.733, 3.373, 3.481], [2.197, 6.31, 7.648], [3.435, 3.608, 6.752], [6.833, 4.335, 2.767], [3.671, 8.797, 6.539], [4.543, 8.952, 3.43], [7.45, 0.898, 5.958]], "La": [[6.722, 7.547, 1.127], [0.868, 4.983, 4.86], [10.093, 2.325, 2.186], [5.487, 0.358, 9.291], [6.518, 0.867, 2.677], [8.679, 6.95, 7.692], [5.5, 6.453, 5.5], [3.362, 4.886, 10.613], [1.14, 2.349, 9.251], [9.248, 9.612, 3.861], [2.745, 9.006, 10.682]], "N": [[5.122, 4.335, 6.716], [0.395, 6.806, 1.042], [10.115, 9.085, 7.55], [6.285, 7.878, 7.269], [7.712, 2.747, 6.275], [7.226, 10.764, 7.479], [4.463, 10.273, 7.313], [10.537, 2.956, 5.019], [3.394, 1.694, 2.786], [9.67, 3.186, 8.997]], "O": [[7.259, 7.472, 9.761], [3.469, 7.041, 6.649], [6.42, 4.442, 1.109], [9.922, 6.228, 9.426], [5.0, 6.253, 9.06], [3.495, 4.813, 2.433], [0.592, 4.41, 2.623], [2.113, 6.911, 3.402], [9.403, 0.52, 5.888], [8.067, 2.143, 0.682], [7.454, 4.886, 8.188], [5.455, 1.75, 0.7], [10.686, 1.666, 0.109], [8.244, 7.678, 4.995], [8.875, 5.253, 5.412], [0.377, 9.354, 2.204], [2.859, 9.614, 3.282], [8.709, 8.457, 1.58], [5.626, 1.53, 5.388], [0.925, 4.738, 10.181], [2.916, 3.712, 5.03], [2.897, 0.428, 5.423], [0.162, 8.782, 10.343], [3.601, 0.057, 0.067], [9.557, 4.668, 0.932], [9.86, 6.25, 3.222], [5.726, 9.516, 2.29], [1.586, 10.685, 8.871], [8.102, 3.351, 3.458], [1.982, 9.236, 6.695], [8.676, 0.612, 2.909], [7.215, 5.975, 3.353], [9.577, 0.262, 9.116], [0.687, 6.643, 6.753], [2.075, 7.017, 9.258], [5.061, 8.819, 9.782], [2.356, 4.56, 7.722], [3.491, 1.947, 7.44], [7.261, 2.152, 9.273], [0.61, 0.621, 4.132], [0.79, 1.19, 6.83], [5.26, 3.7, 9.721], [3.532, 7.014, 1.003], [4.843, 8.861, 5.16], [7.046, 10.373, 4.905], [5.526, 3.758, 3.912], [0.307, 8.506, 4.724], [2.79, 2.724, 10.891], [4.672, 7.145, 3.248]], "Si": [[10.61, 5.539, 1.858], [8.576, 6.325, 4.209], [3.388, 6.429, 2.506], [10.834, 1.38, 5.463], [5.856, 7.668, 8.911]]}}, "run_times": ["melt and quench on the learned potential PET-MAD-S 1.6 (with VASP's single points, to correct its pressure), 6 runs (100 atoms): 5,595 to 5,820 s each on 4 vCPUs (AMD EPYC).", "r²SCAN+rVV10 relaxation in VASP, 6 runs (100 atoms): 331 to 1,004 s each on 16 vCPUs (AMD EPYC).", "r²SCAN response to a field in VASP, 4 runs (100 atoms): 2,349 to 2,676 s each on 16 vCPUs (AMD EPYC).", "r²SCAN+rVV10 force constants in VASP, 4 runs (100 atoms): 669 to 1,006 s each on 16 vCPUs (AMD EPYC, Intel Xeon).", "r²SCAN+rVV10 elastic constants in VASP, 6 runs (100 atoms): 816 to 1,678 s each on 16 vCPUs (AMD EPYC, Intel Xeon).", "HSE06 levels in VASP, 4 runs (100 atoms): 192 to 321 s each on 16 vCPUs (AMD EPYC).", "r²SCAN optical spectrum in VASP, 4 runs (100 atoms): 692 to 1,147 s each on 16 vCPUs (AMD EPYC)."]}